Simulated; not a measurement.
{"formula": "Sr3SeO6", "space_group": "P2_1/c", "property": "effective masses", "method": {"name": "r²SCAN without spin–orbit coupling or phonons, as the bare bands' conductivity masses, averaged over each edge's carriers at 300 K", "program": "The DFT code and BoltzTraP2 26.3.1", "known_error": "We have no test on bands as narrow as its holes', whose masses depend strongly on the functional, and whose real carriers often hop as small polarons, while in our tests the electrons' masses of 12 semiconductors were 8% off HSE06's."}, "notes": ["A carrier's mass is the harmonic mean over directions.", "The distance to the next band is the least at one k-point, among the states within 0.1 eV of the edge.", "Coordinates of k are in the reciprocal axes of the conventional cell.", "The remaining notes are on the crystal's structure and ground state.", "The crystal lies 26 meV per atom above another structure of this formula, one built by analogy with a form of Sr₃WO₆, in space group Cc.", "The gap in r²SCAN is typically 20 to 30% too narrow, by our tests."], "values": {"electron_mass_mₑ": 0.82, "electron_masses_by_direction_mₑ": {"along b": 0.77, "normal to the ab plane": 0.8, "along a": 0.9}, "electron_density_of_states_mass_mₑ": 0.87, "effective_density_of_conduction_states_at_300_K_per_cm3": 2e+19, "conduction_bottom_at": "Γ", "distance_to_the_next_conduction_band_eV": 0.0, "hole_mass_mₑ": 9.7, "hole_masses_by_direction_mₑ": {"along b": 7.8, "at 5° from a": 9.1, "at 5° from the normal to the ab plane": 14}, "hole_density_of_states_mass_mₑ": 13, "effective_density_of_valence_states_at_300_K_per_cm3": 1.2e+21, "valence_top_at": "zone-boundary point k = (0, 0.5, 0.5)", "distance_to_the_next_valence_band_eV": 0.0}, "structure": {"cell": {"a": 5.78, "b": 5.84, "c": 9.974, "beta": 124.71}, "sites": [["Sr", "2a", 0, 0, 0], ["Sr", "4e", 0.26, 0.0369, 0.7506], ["Se", "2d", 0.5, 0, 0.5], ["O", "4e", 0.2116, 0.0236, 0.2869], ["O", "4e", 0.2881, 0.6816, 0.0368], ["O", "4e", 0.3694, 0.2494, 0.0452]], "relaxed_in": "r²SCAN", "starting_structure": "a calculated one from the Alexandria database"}, "ground_state": {"method": "r²SCAN", "program": "dft", "energy_above_hull_meV_per_atom": 26, "magnetic_order": "none"}, "notes_on_the_results": {"notes": ["Two bands meet at the valence top, to within 5 meV."]}, "run_times": {"this_property": ["r²SCAN single point with band energies, 5 runs (20 atoms, 36 k-points): from 10 s (bands at 63 k-points) to 23 s (bands at 320 k-points) on 16 vCPUs (AMD EPYC), summing to 81 s.", "r²SCAN single point with band energies (20 atoms, 36 k-points, bands at 1 k-point): 11 s on 4 vCPUs (AMD EPYC).", "BoltzTraP2, band interpolation and Boltzmann transport (20 atoms, 8 bands, 584 irreducible k-points): 5 s on 4 vCPUs (AMD EPYC).", "Together these used 23 vCPU-minutes."]}}